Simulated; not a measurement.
{"formula": "CdCl2", "space_group": "R-3m", "property": "effective masses", "method": {"name": "r²SCAN+rVV10 without spin–orbit coupling or phonons, as the bare bands' conductivity masses, averaged over each edge's carriers at 300 K", "program": "The DFT code and BoltzTraP2 26.3.1", "known_error": "In our tests against HSE06 with spin–orbit coupling, r²SCAN's mean masses were 8% off for the electrons of 12 semiconductors and 13% off for the holes of nine, which were mostly too light."}, "notes": ["A carrier's mass is the harmonic mean over directions.", "The distance to the next band is the least at one k-point, among the states within 0.1 eV of the edge.", "Coordinates of k are in the reciprocal axes of the conventional cell.", "The remaining notes are on the crystal's structure and ground state.", "The gap of a halide in r²SCAN+rVV10 is typically 25 to 35% too narrow, by our tests."], "structure": {"cell": {"a": 3.833, "c": 17.45}, "sites": [["Cd", "3a", 0, 0, 0], ["Cl", "6c", 0, 0, 0.2511]], "relaxed_in": "r²SCAN+rVV10", "starting_structure": "a measured one from the Crystallography Open Database"}, "values": {"electron_mass_mₑ": 0.38, "electron_masses_by_direction_mₑ": {"in the ab plane": 0.37, "along c": 0.42}, "electron_density_of_states_mass_mₑ": 0.38, "effective_density_of_conduction_states_at_300_K_per_cm3": 5.8e+18, "conduction_bottom_at": "Γ", "distance_to_the_next_conduction_band_eV": 2.52, "hole_mass_mₑ": 1.7, "hole_masses_by_direction_mₑ": {"in the ab plane": 2.5, "along c": 1.1}, "hole_density_of_states_mass_mₑ": 12, "effective_density_of_valence_states_at_300_K_per_cm3": 1e+21, "valence_top_at": "zone-boundary point k = (0, 0.5, 1)", "distance_to_the_next_valence_band_eV": 0.0}, "ground_state": {"method": "r²SCAN+rVV10", "program": "dft", "energy_above_hull_meV_per_atom": 0, "magnetic_order": "none"}, "run_times": {"this_property": ["r²SCAN+rVV10 single point with band energies, 5 runs (3 atoms, 196 k-points): from 6 s (bands at 98 k-points) to 9 s (bands at 320 k-points) on 4 vCPUs (AMD EPYC), summing to 39 s.", "BoltzTraP2, band interpolation and Boltzmann transport (3 atoms, 4 bands, 616 irreducible k-points): 11 s on 4 vCPUs (AMD EPYC).", "Together these used 3.3 vCPU-minutes."]}}